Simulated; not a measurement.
{"material": "TaNi₂ on GaN(10-10)", "family": "contacts to nitride semiconductors", "design": {"semiconductor": "GaN", "face": "(10-10)", "contact": "TaNi2"}, "name": "TaNi₂ on GaN(10-10)", "semiconductor": "GaN", "semiconductor_face": "(10-10)", "contact": "TaNi2", "contact_structure": "relaxed from COD 1522278", "contact_space_group": "I4/mmm", "spin": "none, so any magnetic order is left out", "terminating_element": null, "segregated_element": null, "method": "Periodic cells of alternating semiconductor and contact, each with two interfaces and its own orientation of the contact, which takes the strain. The learned potential PET-MAD chose each cell's endings and arrangement. Our DFT code then relaxed all but the semiconductor's middle in r²SCAN (PAW, 480 eV). A barrier joins r²SCAN's Fermi level to the bulk's HSE06 band edges through the electrostatic potential in that middle, with spin–orbit coupling in the valence edge. It and the interface energy are means of the cell's two interfaces. The interface energy is against the bulk semiconductor and the strained contact, whose strain energy is the learned potential's, at the chemical potentials given, which are in the middle of any range that is left free, and against the pure element for any added atoms. That with no reservoir has each cell at the potentials that favour it least, of those that the two crystals allow. A relaxation has settled once its forces are under 0.12 eV/Å and the next step promises under 0.03 eV, or once they are under 0.35 eV/Å and two steps have gained under 0.03 eV.", "check_against_measurements": {"summary": "This method failed its comparison with measurements on such contacts. Against published electron barriers of 13 contacts on GaN and AlN, it was 1.16 eV off (root mean square), though studies of n-type and p-type layers differ by more than that among themselves. Within one study, the difference between two contacts was 1.00 eV off, which is worse than the 0.42 eV of predicting none. AlGaN₂, BN, most compounds and interface energies are unchecked. That comparison came before the search was made to favour stoichiometric faces, and a rerun of most of its cases was still worse than predicting none. The calculated gaps of GaN and AlN are 3.15 and 5.61 eV, against a measured 3.43 (Liu et al., MRS Proceedings) and 6.02 (Physical Review B 82, 075208, 2010). So these values are this method's, and aren't known to be a real contact's.", "properties": {}}, "notes": ["with one cell, the barrier is that of the arrangement found, and another search could give a different one", "every interface is clean and at 0 K; the search lets the outer 3 to 4 Å of each crystal mix, which for a reactive metal can take up most or all of the contact, as that may be only 11 Å thick", "the search is short and can miss the lowest arrangement, and the barriers have no image lowering or band bending", "the k-mesh is shifted to leave out the zone's centre, so states at a band's very edge aren't sampled; a negative barrier means that the Fermi level lies in the band, and its size is rough", "VASP supplied the band edges' small steps from the k-mesh to the true extrema, and the spin–orbit shift", "in choosing the cells, any more or less N than a stoichiometric face has was priced at whichever end of the semiconductor's range of chemical potentials favours it least"], "electron_barrier_eV": 0.6, "hole_barrier_eV": 2.55, "hse06_band_gap_eV": 3.15, "interface_energy_J_per_m2": 1.11, "interface_energy_with_no_reservoir_J_per_m2": 1.25, "values_are": "means over the cells", "cells_without_a_result": 0, "barrier_standard_error_eV": 0.27, "barrier_standard_error_is": "from the 0.27 eV by which such a contact's cells usually scatter", "chemical_potentials_against_the_elements_eV": {"Ga": -0.65, "N": -0.65, "Ta": -0.48, "Ni": -0.24}, "cells": [{"contact_face": "(101)", "contact_strains_percent": [4.6, -4.5], "area_angstrom2": 66.2, "formula": "Ga72N72Ni41Ta23", "electron_barrier_eV": 0.6, "hole_barrier_eV": 2.55, "interface_energy_J_per_m2": 1.11, "k_mesh": [4, 4, 1], "largest_force_eV_per_angstrom": 0.065, "relaxation_settled": true, "thickest_mixed_layer_angstrom": 0.0, "contact_atoms": 64, "contact_atoms_over_3.6_angstrom_from_the_semiconductors": 37, "structure_from_the_learned_potential": {"lattice_angstrom": [[6.377, 0.0, 0.0], [0.0, 10.388, 0.0], [2.197, 4.223, 37.956]], "species": ["Ta", "Ta", "Ta", "Ta", "Ta", "Ni", "Ni", "Ni", "Ni", "Ni", "Ni", "Ni", "Ni", "Ni", "Ni", "Ni", "Ta", "Ta", "Ta", "Ta", "Ga", "Ga", "Ga", "N", "N", "N", "Ga", "N", "N", "N", "N", "Ga", "Ga", "Ga", "N", "Ga", "Ga", "Ga", "N", "N", "Ga", "N", "N", "Ga", "N", "N", "N", "Ga", "N", "Ga", "Ga", "Ga", "N", "N", "N", "N", "Ga", "Ga", "Ga", "Ga", "Ga", "N", "Ga", "N", "Ga", "N", "Ga", "N", "Ga", "N", "Ga", "N", "Ga", "N", "Ga", "N", "Ga", "N", "Ga", "N", "Ga", "N", "Ga", "N", "Ga", "N", "Ga", "N", "Ga", "N", "Ga", "N", "Ga", "N", "Ga", "N", "Ga", "N", "Ga", "N", "Ga", "N", "Ga", "N", "Ga", "N", "Ga", "N", "Ga", "N", "Ga", "N", "Ga", "N", "Ga", "N", "Ga", "N", "Ga", "N", "Ga", "N", "Ga", "N", "Ga", "Ga", "Ga", "Ga", "N", "N", "N", "N", "Ga", "Ga", "Ga", "Ga", "N", "N", "N", "N", "N", "Ga", "Ga", "N", "N", "N", "Ga", "Ga", "Ga", "Ga", "N", "Ga", "Ga", "N", "N", "N", "N", "N", "Ga", "N", "N", "Ga", "Ga", "Ga", "Ta", "Ta", "Ta", "Ta", "Ni", "Ni", "Ni", "Ni", "Ni", "Ni", "Ni", "Ni", "Ni", "Ni", "Ta", "Ta", "Ta", "Ta", "Ta", "Ni", "Ni", "Ni", "Ni", "Ni", "Ni", "Ni", "Ni", "Ni", "Ni", "Ta", "Ta", "Ta", "Ta", "Ta", "Ni", "Ni", "Ni", "Ni", "Ni", "Ni", "Ni", "Ni", "Ni", "Ni"], "cartesian_positions_angstrom": [[5.983, 8.146, -16.396], [0.448, 2.047, -16.184], [3.206, 10.108, -16.1], [4.438, 4.13, -15.887], [2.268, 6.54, -16.06], [0.936, 9.955, -15.294], [6.386, 5.829, -15.408], [4.62, 1.55, -15.11], [1.884, 4.178, -15.203], [2.196, 1.758, -14.658], [4.429, 6.961, -14.788], [4.951, 9.419, -14.474], [2.817, 8.406, -13.829], [0.33, 7.836, -13.937], [6.27, 3.133, -13.86], [3.59, 3.304, -13.636], [6.46, 0.658, -13.199], [3.038, 5.64, -13.139], [-0.176, 5.509, -13.013], [3.257, 0.363, -12.998], [4.804, 8.025, -12.263], [1.702, 2.875, -12.16], [1.517, 7.935, -11.955], [1.48, 5.704, -11.892], [1.607, 0.608, -11.892], [4.599, 5.86, -11.893], [4.923, 2.742, -11.894], [4.89, 0.689, -11.865], [4.777, 8.42, -10.232], [1.574, 8.421, -10.111], [1.614, 3.206, -10.16], [1.597, 10.377, -10.053], [4.811, 10.357, -10.059], [1.57, 5.142, -10.028], [4.811, 3.252, -10.058], [4.743, 5.194, -10.042], [3.198, 7.784, -9.235], [6.342, 7.777, -9.22], [3.206, 0.62, -9.188], [-0.026, 5.826, -9.183], [3.192, 2.573, -9.2], [3.156, 5.832, -9.174], [6.39, 0.627, -9.167], [0.039, 2.579, -9.182], [3.192, 8.42, -7.393], [6.364, 8.42, -7.385], [3.19, 3.226, -7.371], [3.196, 10.377, -7.331], [0.013, 3.231, -7.36], [-0.01, 5.187, -7.323], [3.178, 5.184, -7.321], [6.381, 10.376, -7.32], [4.773, 5.829, -6.432], [4.785, 0.636, -6.433], [1.602, 0.632, -6.434], [1.585, 5.832, -6.436], [1.592, 7.788, -6.451], [4.777, 7.786, -6.437], [4.787, 2.593, -6.435], [1.602, 2.59, -6.425], [4.783, -0.002, -4.586], [4.781, 8.43, -4.61], [4.782, 5.192, -4.584], [4.783, 3.238, -4.606], [1.596, -0.003, -4.586], [1.594, 8.43, -4.616], [1.593, 5.195, -4.587], [1.595, 3.24, -4.602], [3.188, 7.792, -3.682], [3.188, 5.836, -3.682], [3.188, 2.599, -3.682], [3.188, 0.642, -3.682], [6.377, 7.792, -3.682], [6.377, 5.836, -3.682], [6.377, 2.599, -3.682], [6.377, 0.642, -3.682], [6.377, 0.002, -1.841], [6.377, 8.433, -1.841], [6.377, 5.196, -1.841], [6.377, 3.239, -1.841], [3.188, 0.002, -1.841], [3.188, 8.433, -1.841], [3.188, 5.196, -1.841], [3.188, 3.239, -1.841], [4.783, 7.792, -0.92], [4.783, 5.836, -0.92], [4.783, 2.599, -0.92], [4.783, 0.642, -0.92], [1.594, 7.792, -0.92], [1.594, 5.836, -0.92], [1.594, 2.599, -0.92], [1.594, 0.642, -0.92], [1.594, 0.002, 0.92], [1.594, 8.433, 0.92], [1.594, 5.196, 0.92], [1.594, 3.239, 0.92], [4.783, 0.002, 0.92], [4.783, 8.433, 0.92], [4.783, 5.196, 0.92], [4.783, 3.239, 0.92], [6.377, 7.792, 1.841], [6.377, 5.836, 1.841], [6.377, 2.599, 1.841], [6.377, 0.642, 1.841], [3.188, 7.792, 1.841], [3.188, 5.836, 1.841], [3.188, 2.599, 1.841], [3.188, 0.642, 1.841], [3.188, 0.002, 3.682], [3.188, 8.433, 3.682], [3.188, 5.196, 3.682], [3.188, 3.239, 3.682], [6.377, 0.002, 3.682], [6.377, 8.433, 3.682], [6.377, 5.196, 3.682], [6.377, 3.239, 3.682], [1.595, 7.791, 4.584], [1.593, 5.836, 4.608], [1.594, 2.596, 4.583], [1.594, 0.642, 4.606], [4.784, 7.79, 4.585], [4.782, 5.835, 4.615], [4.783, 2.6, 4.587], [4.783, 0.644, 4.607], [4.786, 10.389, 6.433], [1.596, 10.389, 6.434], [1.591, 5.193, 6.433], [4.781, 5.196, 6.447], [4.791, 8.431, 6.431], [1.598, 8.433, 6.43], [1.59, 3.238, 6.429], [4.78, 3.24, 6.436], [3.195, 7.787, 7.313], [6.386, 7.79, 7.325], [-0.001, 2.595, 7.324], [3.183, 2.598, 7.323], [6.378, 0.637, 7.376], [3.191, 0.642, 7.367], [3.176, 5.831, 7.381], [0.005, 5.834, 7.383], [3.207, 8.431, 9.159], [6.382, 10.383, 9.211], [3.196, 10.384, 9.194], [6.399, 8.429, 9.184], [-0.004, 3.242, 9.176], [3.175, 3.244, 9.179], [3.157, 5.192, 9.218], [0.013, 5.193, 9.217], [1.628, 7.775, 10.038], [4.794, 7.785, 10.035], [1.603, 0.652, 10.12], [4.774, 2.583, 10.029], [1.586, 2.599, 10.055], [4.772, 5.839, 10.098], [4.782, 0.645, 10.129], [1.582, 5.836, 10.219], [1.762, 8.465, 11.858], [4.819, 8.5, 11.851], [1.662, 0.231, 12.019], [4.76, 3.21, 11.875], [1.54, 3.222, 11.914], [4.74, 5.299, 11.94], [4.739, 0.243, 12.054], [1.481, 5.507, 12.224], [6.488, 8.387, 12.959], [-0.048, 2.785, 13.074], [3.143, 3.069, 13.092], [3.311, 8.217, 13.13], [3.126, 0.714, 13.759], [5.882, 6.116, 13.764], [0.014, 0.367, 13.795], [3.394, 5.574, 13.837], [1.214, 4.447, 14.464], [1.676, 6.954, 14.63], [4.253, 9.606, 15.135], [5.161, 4.005, 15.037], [1.487, 1.938, 15.14], [-0.273, 8.042, 15.338], [3.831, 7.286, 15.969], [1.702, 9.781, 15.706], [5.427, 1.57, 15.847], [2.946, 3.746, 16.048], [0.14, 5.766, 16.266], [3.207, 1.187, 16.814], [5.765, 9.626, 16.982], [4.294, 5.323, 17.385], [0.528, 3.417, 16.924], [1.609, 7.582, 17.076], [4.673, 2.983, 17.917], [0.864, 1.042, 17.657], [5.645, 7.356, 18.064], [1.905, 5.252, 18.06], [3.386, 9.231, 17.716], [0.964, 9.112, 18.862], [3.399, 7.06, 18.999], [2.272, 2.846, 18.741], [4.912, 0.661, 18.805], [6.005, 4.886, 19.076], [2.603, 0.463, 19.662], [4.965, 8.855, 20.125], [3.624, 4.699, 19.946], [0.033, 2.462, 19.768], [0.98, 6.83, 19.945], [4.038, 2.369, 20.456], [0.326, 0.147, 20.758], [5.119, 6.501, 20.979], [1.314, 4.356, 20.861], [2.546, 8.607, 20.763]]}, "structure_relaxed_in_r2scan": {"lattice_angstrom": [[6.377, 0.0, 0.0], [0.0, 10.388, 0.0], [2.216, 4.226, 37.929]], "species": ["Ta", "Ta", "Ta", "Ta", "Ta", "Ni", "Ni", "Ni", "Ni", "Ni", "Ni", "Ni", "Ni", "Ni", "Ni", "Ni", "Ta", "Ta", "Ta", "Ta", "Ga", "Ga", "Ga", "N", "N", "N", "Ga", "N", "N", "N", "N", "Ga", "Ga", "Ga", "N", "Ga", "Ga", "Ga", "N", "N", "Ga", "N", "N", "Ga", "N", "N", "N", "Ga", "N", "Ga", "Ga", "Ga", "N", "N", "N", "N", "Ga", "Ga", "Ga", "Ga", "Ga", "N", "Ga", "N", "Ga", "N", "Ga", "N", "Ga", "N", "Ga", "N", "Ga", "N", "Ga", "N", "Ga", "N", "Ga", "N", "Ga", "N", "Ga", "N", "Ga", "N", "Ga", "N", "Ga", "N", "Ga", "N", "Ga", "N", "Ga", "N", "Ga", "N", "Ga", "N", "Ga", "N", "Ga", "N", "Ga", "N", "Ga", "N", "Ga", "N", "Ga", "N", "Ga", "N", "Ga", "N", "Ga", "N", "Ga", "N", "Ga", "N", "Ga", "N", "Ga", "Ga", "Ga", "Ga", "N", "N", "N", "N", "Ga", "Ga", "Ga", "Ga", "N", "N", "N", "N", "N", "Ga", "Ga", "N", "N", "N", "Ga", "Ga", "Ga", "Ga", "N", "Ga", "Ga", "N", "N", "N", "N", "N", "Ga", "N", "N", "Ga", "Ga", "Ga", "Ta", "Ta", "Ta", "Ta", "Ni", "Ni", "Ni", "Ni", "Ni", "Ni", "Ni", "Ni", "Ni", "Ni", "Ta", "Ta", "Ta", "Ta", "Ta", "Ni", "Ni", "Ni", "Ni", "Ni", "Ni", "Ni", "Ni", "Ni", "Ni", "Ta", "Ta", "Ta", "Ta", "Ta", "Ni", "Ni", "Ni", "Ni", "Ni", "Ni", "Ni", "Ni", "Ni", "Ni"], "cartesian_positions_angstrom": [[5.963, 8.185, -16.367], [0.499, 2.054, -16.158], [3.218, 10.124, -16.066], [4.45, 4.177, -15.894], [2.265, 6.578, -15.98], [0.953, 9.98, -15.246], [6.357, 5.841, -15.455], [4.656, 1.56, -15.121], [1.89, 4.215, -15.161], [2.231, 1.776, -14.6], [4.427, 6.964, -14.805], [4.964, 9.418, -14.424], [2.824, 8.381, -13.792], [0.383, 7.825, -13.957], [6.226, 3.181, -13.866], [3.636, 3.365, -13.656], [6.406, 0.749, -13.188], [3.098, 5.656, -13.097], [-0.107, 5.574, -13.046], [3.186, 0.307, -12.968], [4.812, 8.033, -12.289], [1.739, 2.902, -12.218], [1.512, 7.996, -11.965], [1.518, 5.726, -11.878], [1.549, 0.593, -11.871], [4.667, 5.874, -11.882], [4.853, 2.762, -11.901], [4.839, 0.703, -11.856], [4.78, 8.43, -10.217], [1.569, 8.432, -10.092], [1.613, 3.219, -10.164], [1.584, 10.385, -10.046], [4.8, 10.362, -10.066], [1.578, 5.148, -10.041], [4.809, 3.264, -10.049], [4.758, 5.205, -10.052], [3.201, 7.795, -9.252], [6.338, 7.787, -9.229], [3.197, 0.635, -9.175], [-0.016, 5.836, -9.171], [3.185, 2.588, -9.218], [3.166, 5.842, -9.169], [6.376, 0.641, -9.154], [0.04, 2.592, -9.207], [3.191, 8.426, -7.383], [6.364, 8.426, -7.37], [3.188, 3.234, -7.362], [3.192, 10.382, -7.343], [0.013, 3.235, -7.354], [-0.007, 5.189, -7.337], [3.181, 5.19, -7.338], [6.375, 10.38, -7.33], [4.776, 5.833, -6.428], [4.782, 0.641, -6.425], [1.598, 0.637, -6.427], [1.588, 5.836, -6.429], [1.592, 7.791, -6.46], [4.776, 7.789, -6.445], [4.786, 2.597, -6.448], [1.6, 2.594, -6.435], [4.782, -0.0, -4.594], [4.781, 8.432, -4.6], [4.782, 5.192, -4.595], [4.783, 3.237, -4.6], [1.595, -0.003, -4.595], [1.594, 8.429, -4.607], [1.594, 5.195, -4.596], [1.596, 3.239, -4.594], [3.188, 7.792, -3.682], [3.188, 5.836, -3.682], [3.188, 2.599, -3.682], [3.188, 0.642, -3.682], [6.377, 7.792, -3.682], [6.377, 5.836, -3.682], [6.377, 2.599, -3.682], [6.377, 0.642, -3.682], [6.377, 0.002, -1.841], [6.377, 8.433, -1.841], [6.377, 5.196, -1.841], [6.377, 3.239, -1.841], [3.188, 0.002, -1.841], [3.188, 8.433, -1.841], [3.188, 5.196, -1.841], [3.188, 3.239, -1.841], [4.783, 7.792, -0.92], [4.783, 5.836, -0.92], [4.783, 2.599, -0.92], [4.783, 0.642, -0.92], [1.594, 7.792, -0.92], [1.594, 5.836, -0.92], [1.594, 2.599, -0.92], [1.594, 0.642, -0.92], [1.594, 0.002, 0.92], [1.594, 8.433, 0.92], [1.594, 5.196, 0.92], [1.594, 3.239, 0.92], [4.783, 0.002, 0.92], [4.783, 8.433, 0.92], [4.783, 5.196, 0.92], [4.783, 3.239, 0.92], [6.377, 7.792, 1.841], [6.377, 5.836, 1.841], [6.377, 2.599, 1.841], [6.377, 0.642, 1.841], [3.188, 7.792, 1.841], [3.188, 5.836, 1.841], [3.188, 2.599, 1.841], [3.188, 0.642, 1.841], [3.188, 0.002, 3.682], [3.188, 8.433, 3.682], [3.188, 5.196, 3.682], [3.188, 3.239, 3.682], [6.377, 0.002, 3.682], [6.377, 8.433, 3.682], [6.377, 5.196, 3.682], [6.377, 3.239, 3.682], [1.594, 7.79, 4.594], [1.594, 5.834, 4.601], [1.594, 2.594, 4.592], [1.594, 0.639, 4.602], [4.783, 7.787, 4.593], [4.782, 5.831, 4.609], [4.782, 2.597, 4.594], [4.782, 0.641, 4.598], [4.78, 10.383, 6.439], [1.59, 10.384, 6.447], [1.59, 5.189, 6.444], [4.778, 5.19, 6.459], [4.784, 8.425, 6.427], [1.594, 8.428, 6.429], [1.589, 3.232, 6.427], [4.778, 3.235, 6.429], [3.19, 7.778, 7.331], [6.378, 7.781, 7.34], [-0.005, 2.587, 7.335], [3.183, 2.589, 7.335], [6.368, 0.631, 7.365], [3.188, 0.633, 7.36], [3.175, 5.824, 7.378], [0.003, 5.826, 7.375], [3.198, 8.421, 9.16], [6.353, 10.374, 9.222], [3.198, 10.374, 9.211], [6.382, 8.42, 9.176], [-0.009, 3.237, 9.166], [3.177, 3.236, 9.168], [3.155, 5.186, 9.242], [0.011, 5.189, 9.234], [1.61, 7.758, 10.043], [4.783, 7.77, 10.062], [1.588, 0.636, 10.079], [4.772, 2.562, 10.038], [1.584, 2.582, 10.044], [4.772, 5.824, 10.099], [4.77, 0.635, 10.144], [1.579, 5.827, 10.212], [1.704, 8.437, 11.853], [4.792, 8.49, 11.859], [1.616, 0.214, 11.97], [4.775, 3.177, 11.876], [1.574, 3.148, 11.887], [4.774, 5.271, 11.966], [4.701, 0.297, 12.154], [1.466, 5.548, 12.265], [6.443, 8.399, 12.985], [-0.018, 2.795, 13.083], [3.143, 3.039, 13.077], [3.268, 8.271, 13.108], [2.948, 0.659, 13.732], [5.859, 6.145, 13.778], [0.09, 0.395, 13.793], [3.401, 5.58, 13.784], [1.236, 4.48, 14.437], [1.726, 6.964, 14.662], [4.283, 9.661, 15.062], [5.18, 4.002, 15.057], [1.504, 1.989, 15.139], [-0.204, 8.083, 15.367], [3.875, 7.334, 15.9], [1.701, 9.825, 15.738], [5.432, 1.576, 15.843], [2.953, 3.824, 16.023], [0.172, 5.791, 16.256], [3.196, 1.257, 16.808], [5.739, 9.675, 16.981], [4.335, 5.362, 17.35], [0.539, 3.447, 16.907], [1.664, 7.569, 17.102], [4.683, 3.017, 17.898], [0.829, 1.086, 17.701], [5.693, 7.386, 18.042], [1.949, 5.266, 18.036], [3.364, 9.298, 17.663], [0.986, 9.132, 18.862], [3.447, 7.109, 18.969], [2.286, 2.858, 18.738], [4.895, 0.686, 18.814], [6.039, 4.923, 19.075], [2.624, 0.463, 19.713], [5.006, 8.881, 20.132], [3.673, 4.73, 19.916], [0.016, 2.523, 19.778], [1.026, 6.843, 19.943], [4.024, 2.41, 20.485], [0.314, 0.229, 20.694], [5.145, 6.531, 20.976], [1.364, 4.381, 20.857], [2.614, 8.568, 20.762]]}}], "notes_on_the_results": {"notes": ["the search could add or remove atoms at the chemical potentials given, as if from a reservoir, and the interface energy includes what that gained; had the two crystals been their only source, with pure elements left over, the same cells would give 1.25 J/m², or less if those elements reacted in turn"]}, "run_times": ["structure search with the learned potential PET-MAD, 2 runs (204 to 208 atoms): 1,392 to 1,421 s each on 16 vCPUs (AMD EPYC).", "r²SCAN relaxation in our DFT code (208 atoms): 805 s on 16 vCPUs (Intel Xeon).", "r²SCAN single point in our DFT code (208 atoms): 748 s on 60 vCPUs (Intel Xeon)."]}